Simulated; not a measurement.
{"formula": "Sr2ZnIn", "space_group": "P4/mmm", "property": "relaxed structure and formation energy", "method": {"name": "r²SCAN", "program": "dft", "known_error": "On alloys and other crystals with few anions or none in our tests, it missed measured formation enthalpies by 0.05 eV per atom and volumes by 1.5% on average. Its competing phases and elements may have used any of our builds. Put on one zero, their energies agreed within 0.13 meV per atom in nine of ten, but about one magnetic run in fifty ended in another state."}, "notes": ["A learned potential took the relaxation's first steps, and DFT finished it. No distortion of lower symmetry was looked for, except any that an order of spins or orbitals brings, so the crystal may be unstable against one.", "The hull is built from a list of measured and predicted phases of these elements, in the same method. Most of those were relaxed by a learned potential and then loosely by DFT, which in a few left the potential's cell as it was.", "The states at the Fermi level are averaged over about 0.1 eV.", "The formation energy is relative to fcc Sr (ferromagnetic in r²SCAN, unlike the real metal; the moments lower that metal by about 8 meV per Sr atom), hcp Zn and tetragonal In."], "values": {"formation_energy_eV_per_atom": -0.356, "energy_above_hull_meV_per_atom": 38, "cohesive_energy_eV_per_atom": 2.22, "band_gap_eV": 0.0, "states_at_fermi_level_per_eV_per_atom": 0.4, "unenhanced_sommerfeld_coefficient_mJ_per_K2_per_mol_of_atoms": 0.95, "density_g_per_cm3": 4.66, "volume_Å3_per_atom": 31.7, "magnetic_order": "none", "dimensions_of_bonding": 3, "is_polar": false, "nearest_neighbours_Å": {"Sr–In": 3.45, "Sr–Zn": 3.45}, "neighbours": {"Sr": "4 Zn at 3.45 Å, 4 In at 3.45 Å and 6 Sr (2 at 3.91 and 4 at 4.03 Å)", "Zn": "8 Sr at 3.45 Å", "In": "8 Sr at 3.45 Å"}, "shortest_distances_of_other_pairs_Å": {"Zn–Zn": 3.91, "In–In": 3.91}, "lowest_mixture_of_other_formulas": [{"formula": "Sr3In2", "space_group": "C2/c", "share_of_atoms": 0.625, "formation_energy_eV_per_atom": -0.484, "structure_is_by_analogy": true}, {"formula": "SrZn2", "space_group": "Imma", "share_of_atoms": 0.375, "formation_energy_eV_per_atom": -0.246, "structure_is_from": "the Materials Project"}], "energy_above_that_mixture_meV_per_atom": 38}, "structure": {"cell": {"a": 5.695, "c": 3.91}, "sites": [["Sr", "2e", 0, 0.5, 0.5], ["Zn", "1a", 0, 0, 0], ["In", "1c", 0.5, 0.5, 0]], "relaxed_in": "r²SCAN", "before_relaxation": {"source": "a calculated one from the Alexandria database", "space_group": "P4/mmm", "cell": {"a": 5.703, "c": 3.963}, "sites": [["Sr", "2e", 0, 0.5, 0.5], ["Zn", "1a", 0, 0, 0], ["In", "1c", 0.5, 0.5, 0]]}}, "notes_on_the_results": {"notes": ["Another structure of this formula, one from the Materials Project in space group Fm-3m, lies 1 meV per atom above the crystal, which counts as a tie, and has nearly the same volume.", "No lower state came from starting with parallel or opposed spins."]}, "run_times": {"relaxation_and_ground_state": ["The learned potential PET-MAD, first guess at the structure, which DFT may not use (4 atoms): 10 s on 4 vCPUs (AMD EPYC).", "r²SCAN single point, 11 runs: from 6 s (4 atoms, 250 k-points, light settings) to 14 s (8 atoms, 160 k-points, spin-polarised, light settings) on 4 vCPUs (AMD EPYC), summing to 1.7 min.", "r²SCAN relaxation (4 atoms, 300 k-points, 5 steps): 14 s on 4 vCPUs (AMD EPYC).", "r²SCAN relaxation (4 atoms, 1,764 k-points, 4 steps): 10 s on 16 vCPUs (AMD EPYC).", "r²SCAN single point with band energies (4 atoms, 350 k-points, bands at 165 k-points): 12 s on 4 vCPUs (AMD EPYC).", "Together these used 12 vCPU-minutes."]}}